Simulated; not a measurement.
{"title": "H₂O breaking the Si–C back bond of (*CH₂)(*O)₂SiF, on α-cristobalite SiO₂(101) with 4.9 single silanols per nm²", "sort": "cleavage of a back bond", "process": "chemical etching, by neutral molecules or atoms in a vacuum, with no ions, light or solvent", "equation": "(*CH₂)(*O)₂SiF + H₂O(g) → (*O)₂SiF(OH) + *CH₃", "notation": "A star marks an atom that is bound to the rest of the solid, a dot a dangling bond, and (g) one molecule or atom in the gas.", "surface": "α-cristobalite SiO₂(101) with 4.9 single silanols per nm². CH₂ took the place of one of the O atoms that bind the reacting atom to the solid. On the reacting Si atom, F took the place of OH.", "molecules": ["H₂O, water"], "series": [{"series": "A molecule breaks one of a surface atom's bonds (the proton's relay: none; the surface: α-cristobalite SiO₂(101) with 4.9 single silanols per nm²; the site: 1; the bond: to *CH₂ (a back bond); the atom's end groups: F; the atom's bonds to the solid: 3; the atom's replaced neighbours: 1 CH₂)", "what_changes": "the etchant", "here": "H₂O"}, {"series": "A molecule breaks one of a surface atom's bonds (the etchant: H₂O; the proton's relay: none; the surface: α-cristobalite SiO₂(101) with 4.9 single silanols per nm²; the site: 1; the atom's end groups: F; the atom's bonds to the solid: 3; the atom's replaced neighbours: 1 CH₂; the kind of bond: one to the solid)", "what_changes": "the bond", "here": "to *CH₂ (a back bond)"}, {"series": "A molecule breaks one of a surface atom's bonds (the etchant: H₂O; the proton's relay: none; the surface: α-cristobalite SiO₂(101) with 4.9 single silanols per nm²; the site: 1; the atom's end groups: F; the atom's bonds to the solid: 3; the kind of bond: one to the solid)", "what_changes": "the atom's replaced neighbours, and where an atom has unlike bonds the one that breaks", "here": "1 CH₂, bond to *CH₂ (a back bond)"}], "method": {"slab": "The slab was cut from the bulk crystal, with two sheets of tetrahedra. Its lowest layers are held at the bulk's places, and their cut bonds are capped with H. Its top was annealed with the learned potential PET-MAD-S 1.6, and r²SCAN+rVV10 then chose among several forms. For this record DFT relaxed all but the 40 held atoms of the slab's 113 (Si₃₂CH₁₇O₆₂F), in a periodic cell of 12.86 by 12.86 Å at 99° (1.63 nm²) that is 22.5 Å high.", "dft": "Plane-wave PAW DFT, with a cutoff of 570 eV (around which the plane waves fade out), the Γ point alone, Gaussian smearing of 0.01 eV and a dipole correction. Each gas is one molecule in a box, at the same cutoff. Structures were converged on r²SCAN+rVV10's own forces, to 0.03 eV/Å unless a doubt says otherwise, by our optimiser, in which a learned potential only chooses the next point. Each energy is then a single point with a search for lower electronic states, magnetic ones included. The values in HSE06-D3(BJ), rev-vdW-DF2, RPBE and ωB97M-V are such single points on r²SCAN+rVV10's structures, and not those methods' own minima or saddles. RPBE has no dispersion term, so can put a state that dispersion binds, as it does a large adsorbed molecule, far too high.", "search": "Paths were searched with the potential PET-MAD (PET-MAD-S 1.6, learned from r²SCAN without spin), with D3(BJ) added. From 1 choice of reacting atoms it relaxed 213 poses with the bonds half made, tried to climb from 27 of them to saddles, and drove the bonds from 16 other starts, and found 43 paths, repeats included. 5 of the lowest paths were then tried in DFT. The record gives one that runs downhill from the gas if there is one, and otherwise the lowest, preferring those without side reactions. Each saddle has a negative curvature in DFT, and was followed down on both sides. A lower path, or another reaction altogether, may exist. Any barrier between the gas and the path's start wasn't searched for in DFT. Beside those counts, a second search from 40 new starts, with another learned potential, offered DFT two further paths. DFT also relaxed an adsorbed form that an earlier search had met on this surface, for this step or another. That gave the adsorbed complex.", "clusters": "A value “on a cluster” is the slab's in ωB97M-V, plus the named method's less ωB97M-V's on CH9FO3Si2, which is cut from each structure around the reacting atoms, with H on its 5 cut bonds. A gas is its own cluster. Those runs are the DFT code's, all-electron and scalar-relativistic, with the functionals in x2c-TZVPPall with added diffuse functions, and with no counterpoise correction. CCSD(T) is on restricted Hartree–Fock orbitals, with a frozen core and frozen natural orbitals, in x2c-TZVPPall, and MP2 adds the step to x2c-QZVPPall with diffuse functions, without extrapolating. Whatever the cluster leaves out, such as most of a molecule's binding by dispersion, stays the hybrid's. As a test of the cut, the change from r²SCAN+rVV10 to ωB97M-V in the barrier differs by 0.01 eV between cluster and slab, or 0% of that value. The lowest product has a cluster of its own, around its reacting atoms and any other changed bonds, which is cut from the surface before the step too. No test of that cut is given.", "zero_point_terms": "They are harmonic, from the vibrations of 11 atoms at and around the reacting bonds, with all the others held.", "warnings": "The optimiser's points go through the program's interface for dynamics, which can warn of a trajectory's energy whenever the search jumps to an unrelated structure. A real change of electronic state at a given structure shows against its single point, and is then listed as a doubt."}, "known_errors": ["Where 17 saddles from the same search were set against experiments, mostly for small molecules on silicon and metals, r²SCAN+rVV10's energy from the gas was off by 0.38 eV on average (70% of their mean size), and too low in 16. Against seven measured activation energies of eliminations from silanes, halodisilanes and germanes in the gas, r²SCAN+rVV10 with zero-point terms was off by 0.18 eV on average (8%), and missed our mark on the changes between like reactions (0.28 eV off, or about 100% of their mean size). On those molecules ωB97M-V (7%) and CCSD(T) (5%) met our marks. The highest step of one atom's removal didn't predict the measured activation energies of eight whole etches of Si and SiO₂, and missed our mark. Three of those, all by halogens or their atoms, had a stage for which no path to a stable product was found, and the other five were off by 0.8 eV on average (about 80%).", "In a random 44 steps with a whole barrier, a harder search from another seed moved that by a mean 0.04 eV (3%), and lowered no highest saddle by over 0.05 eV, but in two it found only a barrier 0.3 or 0.5 eV (5 or 48%) higher. Of eight with a partial or stray path, it lowered one by 1.05 eV (75% of those barriers' mean). Of 11 with no barrier, it gave a saddle in one. ", "Energies are electronic ones, extrapolated to no smearing, with no zero-point, thermal or entropy terms and no spin–orbit coupling. They hold for this slab and coverage, and the slab's size wasn't varied for this case."], "reacting_bonds": {"mechanism_searched": "The reacting Si atom gains OH, and the C atom from which it parts gains H.", "site_and_mechanism": "directly", "bonds_to_form": ["Si81–O114", "C85–H115"], "bonds_to_break": ["O114–H115", "Si81–C85"]}, "outcome": "One saddle was found on the path.", "values": [{"quantity": "barrier", "definition": "The energy of the saddle less that of the adsorbed complex. The path itself starts 0.33 eV above the latter, and no barrier between those two was calculated.", "eV": {"r²SCAN+rVV10": 2.46, "CCSD(T) on a cluster": 2.77, "HSE06-D3(BJ)": 2.59, "rev-vdW-DF2": 2.5, "RPBE": 2.87, "ωB97M-V": 2.65}, "agreement": "The slab's 4 methods with dispersion span 0.19 eV, or 8% of r²SCAN+rVV10's value.", "zero_point_term_to_add_eV": {"r²SCAN+rVV10": -0.12}}, {"quantity": "saddle's energy from the gas", "definition": "The energy of the saddle less that of the reactants apart. It's negative where the saddle lies below the gas's level.", "eV": {"r²SCAN+rVV10": 1.81, "CCSD(T) on a cluster": 2.16, "HSE06-D3(BJ)": 1.97, "rev-vdW-DF2": 1.9, "RPBE": 2.54, "ωB97M-V": 2.04}, "agreement": "The slab's 4 methods with dispersion agree on the sign, and span 0.23 eV, or 13% of r²SCAN+rVV10's value. RPBE, without dispersion, has the same sign as r²SCAN+rVV10.", "zero_point_term_to_add_eV": {"r²SCAN+rVV10": -0.02}}, {"quantity": "reverse barrier", "definition": "The energy of the saddle less that of the path's end.", "eV": {"r²SCAN+rVV10": 1.94, "CCSD(T) on a cluster": 2.24, "HSE06-D3(BJ)": 1.94, "rev-vdW-DF2": 1.78, "RPBE": 1.8, "ωB97M-V": 2.11}, "agreement": "The slab's 4 methods with dispersion span 0.33 eV, or 17% of r²SCAN+rVV10's value.", "zero_point_term_to_add_eV": {"r²SCAN+rVV10": -0.12}}, {"quantity": "adsorption energy", "definition": "The energy of the adsorbed complex less that of the reactants apart. It's negative where the gas binds, before it reacts. Only places near the reacting sites were searched.", "eV": {"r²SCAN+rVV10": -0.66, "CCSD(T) on a cluster": -0.61, "HSE06-D3(BJ)": -0.62, "rev-vdW-DF2": -0.6, "RPBE": -0.33, "ωB97M-V": -0.61}, "agreement": "The slab's 4 methods with dispersion agree on the sign, and span 0.06 eV, or 9% of r²SCAN+rVV10's value. RPBE, without dispersion, has the same sign as r²SCAN+rVV10.", "zero_point_term_to_add_eV": {"r²SCAN+rVV10": 0.09}}, {"quantity": "reaction energy", "definition": "The energy of the path's end less that of the reactants apart. It's negative where the step releases energy. The product is the minimum in which this path ends, and may not be the lowest.", "eV": {"r²SCAN+rVV10": -0.13, "CCSD(T) on a cluster": -0.08, "HSE06-D3(BJ)": 0.03, "rev-vdW-DF2": 0.12, "RPBE": 0.75, "ωB97M-V": -0.07}, "agreement": "The slab's 4 methods with dispersion disagree on the sign, and span 0.25 eV, or 192% of r²SCAN+rVV10's value. RPBE, without dispersion, has the opposite sign to r²SCAN+rVV10.", "zero_point_term_to_add_eV": {"r²SCAN+rVV10": 0.1}}, {"quantity": "reaction energy to the lowest product found", "definition": "The same equation's energy, to the lowest product found, which was built from another form of it by exchanging the places of unlike groups on one or two atoms, and relaxed by DFT. No path to that product was calculated. This case's series take this value. Its route or site: directly. In it Si81 is bonded to F113, O57, O114 and O78; C85 is bonded to H112, H111, H115 and Si61; O114 is bonded to H116 and Si81; H115 is bonded to C85.", "eV": {"r²SCAN+rVV10": -0.37, "CCSD(T) on a cluster": -0.29, "HSE06-D3(BJ)": -0.21, "rev-vdW-DF2": -0.12, "RPBE": 0.57, "ωB97M-V": -0.26}, "agreement": "The slab's 4 methods with dispersion agree on the sign, and span 0.25 eV, or 68% of r²SCAN+rVV10's value. RPBE, without dispersion, has the opposite sign to r²SCAN+rVV10."}], "rate_constants": {"about": "log₁₀ of rates in s⁻¹ over one saddle at one site, by harmonic transition-state theory. Each takes its method's energies, and r²SCAN+rVV10's quantum vibrations of the atoms that the zero-point terms cover, with those under 50 cm⁻¹ raised to that. The spread is that of the methods with dispersion. It isn't the whole error, since tunnelling, other paths, anharmonic motion and the other atoms' entropy are left out. None is given where a barrier is too low for the theory, or from a molecule that the method binds by under 3kT. They haven't been checked against measurements, and aren't rates of growth or etching.", "tables": [{"of": "From the gas over the saddle. It's for a free site and an ideal gas at 1 Torr, and holds while adsorbed molecules mostly desorb again. None is given where they would mostly fill the site.", "rates": [{"celsius": 25, "log10_per_second": {"r²SCAN+rVV10": -27.9, "CCSD(T) on a cluster": -33.8, "HSE06-D3(BJ)": -30.7, "rev-vdW-DF2": -29.5, "RPBE": -40.3, "ωB97M-V": -31.8}, "spread_in_decades": 5.9}, {"celsius": 250, "log10_per_second": {"r²SCAN+rVV10": -15.2, "CCSD(T) on a cluster": -18.5, "HSE06-D3(BJ)": -16.7, "rev-vdW-DF2": -16.0, "RPBE": -22.2, "ωB97M-V": -17.4}, "spread_in_decades": 3.3}, {"celsius": 600, "log10_per_second": {"r²SCAN+rVV10": -8.2, "CCSD(T) on a cluster": -10.2, "HSE06-D3(BJ)": -9.2, "rev-vdW-DF2": -8.8, "RPBE": -12.5, "ωB97M-V": -9.6}, "spread_in_decades": 2.0}]}, {"of": "From the adsorbed complex over the saddle. The molecule can desorb instead, so this doesn't rank gases by how readily they react.", "rates": [{"celsius": 25, "log10_per_second": {"r²SCAN+rVV10": -27.7, "CCSD(T) on a cluster": -32.8, "HSE06-D3(BJ)": -29.8, "rev-vdW-DF2": -28.3, "RPBE": -34.6, "ωB97M-V": -30.7}, "spread_in_decades": 5.1}, {"celsius": 250, "log10_per_second": {"r²SCAN+rVV10": -10.8, "CCSD(T) on a cluster": -13.7, "HSE06-D3(BJ)": -12.0, "rev-vdW-DF2": -11.1, "RPBE": -14.7, "ωB97M-V": -12.5}, "spread_in_decades": 2.9}, {"celsius": 600, "log10_per_second": {"r²SCAN+rVV10": -1.8, "CCSD(T) on a cluster": -3.5, "HSE06-D3(BJ)": -2.5, "rev-vdW-DF2": -2.0, "RPBE": -4.1, "ωB97M-V": -2.8}, "spread_in_decades": 1.7}]}, {"of": "Backwards from the path's end over the saddle.", "rates": [{"celsius": 25, "log10_per_second": {"r²SCAN+rVV10": -18.6, "CCSD(T) on a cluster": -23.7, "HSE06-D3(BJ)": -18.5, "rev-vdW-DF2": -15.9, "RPBE": -16.1, "ωB97M-V": -21.4}, "spread_in_decades": 7.8}, {"celsius": 250, "log10_per_second": {"r²SCAN+rVV10": -5.4, "CCSD(T) on a cluster": -8.3, "HSE06-D3(BJ)": -5.4, "rev-vdW-DF2": -3.9, "RPBE": -4.0, "ωB97M-V": -7.0}, "spread_in_decades": 4.4}, {"celsius": 600, "log10_per_second": {"r²SCAN+rVV10": 1.6, "CCSD(T) on a cluster": -0.1, "HSE06-D3(BJ)": 1.6, "rev-vdW-DF2": 2.5, "RPBE": 2.4, "ωB97M-V": 0.6}, "spread_in_decades": 2.6}]}]}, "states": {"about": "All of these are r²SCAN+rVV10's, unless a key names another method. An atom's number is its place in the cell, and a bonded neighbour is any atom within about 1.3 times the sum of the covalent radii, which at a saddle can be a mere contact. Energies count from the surface before the step, with any arriving gas far away. An imaginary wavenumber is from DFT's curvature along a direction that the optimiser's model gave, so its size is a lower limit. Stiff vibrations are the harmonic ones above 1300 cm⁻¹, of the atoms around the reacting bonds alone. A slab's gap and edges are those of the whole thin slab at its k-points, surface states and underside included, so they aren't the material's own. Where a molecule has no bound empty level, its LUMO is a state of its box. The dipole is the whole cell's, and is positive where its positive end is on top.", "in_order": [{"state": "the surface before the step", "is": "a minimum", "lengths_Å": {"Si81–C85": 1.83}, "stiff_vibrations_per_cm": [1387, 3026, 3076], "bonded_neighbours_Å": {"Si81": "F113 1.60, O78 1.62, O57 1.62, C85 1.83", "C85": "H112 1.10, H111 1.10, Si81 1.83, Si61 1.85"}, "bader_charges_e": {"Si81": 3.27, "C85": -1.54}, "gap_eV": {"r²SCAN+rVV10": 6.71, "HSE06-D3(BJ)": 7.76}, "band_edges_from_the_vacuum_eV": {"r²SCAN+rVV10": {"highest_filled": -8.19, "lowest_empty": -1.47}, "HSE06-D3(BJ)": {"highest_filled": -9.07, "lowest_empty": -1.31}}, "dipole_e_Å": 0.0, "angles_deg": {"Si81–C85–Si61": 122}}, {"state": "the arriving gas", "is": "a molecule of H₂O", "lengths_Å": {"O114–H115": 0.96}, "stiff_vibrations_per_cm": [1643, 3811, 3912], "bonded_neighbours_Å": {"O114": "H115 0.96, H116 0.96", "H115": "O114 0.96"}, "bader_charges_e": {"O114": -1.14, "H115": 0.57}, "homo_lumo_gap_eV": {"r²SCAN+rVV10": 7.22, "HSE06-D3(BJ)": 7.97}}, {"state": "the adsorbed complex", "is": "a minimum off the path, the lowest that was found with the gas whole, which may lie at another site", "energy_eV": -0.66, "lengths_Å": {"O114–H115": 0.96, "O114–H102": 1.73, "H116–O97": 2.08}, "stiff_vibrations_per_cm": [1385, 1645, 3029, 3078, 3686, 3858], "bonded_neighbours_Å": {"O97": "H101 0.97, Si73 1.63", "H102": "O98 0.99", "O114": "H115 0.96, H116 0.97", "H115": "O114 0.96", "H116": "O114 0.97"}, "bader_charges_e": {"O97": -1.45, "H102": 0.66, "O114": -1.18, "H115": 0.58, "H116": 0.62, "sum over the atoms from the gas": 0.03}, "gap_eV": {"r²SCAN+rVV10": 6.56, "HSE06-D3(BJ)": 7.63}, "dipole_e_Å": 0.02}, {"state": "the path's start", "is": "a minimum", "energy_eV": -0.32, "lengths_Å": {"Si81–O114": 4.24, "C85–H115": 3.81, "O114–H115": 0.96, "Si81–C85": 1.82}}, {"state": "the saddle", "is": "a saddle", "energy_eV": 1.81, "lengths_Å": {"Si81–O114": 1.78, "C85–H115": 1.34, "O114–H115": 1.23, "Si81–C85": 2.16}, "angles_deg": {"H115–O114–Si81": 73, "C85–Si81–O114": 76, "O114–H115–C85": 144, "Si81–C85–H115": 59}, "imaginary_wavenumber_per_cm": 1178, "stiff_vibrations_per_cm": [1454, 1696, 3049, 3121, 3626], "bonded_neighbours_Å": {"Si81": "O57 1.63, O78 1.66, O114 1.78, F113 1.65, H115 1.86, C85 2.16", "C85": "H111 1.09, H112 1.09, H115 1.34, Si61 1.84, Si81 2.16", "O114": "H116 0.97, H115 1.23, Si81 1.78", "H115": "O114 1.23, C85 1.34, Si81 1.86"}, "bader_charges_e": {"Si81": 3.29, "C85": -1.4, "O114": -1.35, "H115": 0.49, "sum over the atoms from the gas": -0.23}, "gap_eV": {"r²SCAN+rVV10": 6.2, "HSE06-D3(BJ)": 7.09}, "dipole_e_Å": -0.11}, {"state": "the path's end", "is": "a minimum", "energy_eV": -0.13, "lengths_Å": {"Si81–O114": 1.61, "C85–H115": 1.08, "O114–H115": 2.19, "Si81–C85": 3.33}, "stiff_vibrations_per_cm": [1454, 1473, 3044, 3124, 3186, 3874], "bonded_neighbours_Å": {"Si81": "F113 1.60, O57 1.61, O78 1.61, O114 1.61", "C85": "H115 1.08, H111 1.09, H112 1.09, Si61 1.82", "O114": "H116 0.96, Si81 1.61", "H115": "C85 1.08"}, "bader_charges_e": {"Si81": 3.35, "C85": -0.81, "O114": -1.43, "H115": 0.04, "sum over the atoms from the gas": -0.78}, "gap_eV": {"r²SCAN+rVV10": 6.24, "HSE06-D3(BJ)": 7.12}, "dipole_e_Å": 0.24}]}, "structures": {"about": "Positions in Å of the reacting groups and the atoms that hold them, with the vacuum along +z. The minima and saddles are r²SCAN+rVV10's. The slab is periodic in its plane, so two bonded atoms may be printed a cell apart.", "the path's start": "O57 5.24 11.08 11.62; Si61 7.42 14.06 11.88; O78 3.67 13.05 12.40; Si81 4.98 12.18 12.78; C85 6.39 13.26 13.19; H111 5.98 14.05 13.83; H112 7.08 12.67 13.82; F113 4.53 11.31 14.07; O114 8.32 11.42 15.28; H115 9.19 11.83 15.34; H116 8.50 10.47 15.22", "the saddle": "O57 5.27 11.10 11.67; Si61 7.41 14.22 11.86; O78 3.52 12.85 12.52; Si81 4.82 11.93 13.00; C85 6.01 13.73 12.95; H111 5.22 14.13 12.32; H112 5.97 14.32 13.87; F113 3.88 10.88 13.87; O114 6.13 11.61 14.16; H115 6.47 12.60 13.51; H116 6.59 10.76 14.03", "the path's end": "O57 5.36 11.12 11.77; Si61 7.61 14.37 11.76; O78 3.54 12.76 12.55; Si81 4.48 11.56 13.05; C85 6.75 13.99 13.31; H111 5.68 14.19 13.31; H112 7.19 14.63 14.08; F113 3.70 10.24 13.49; O114 5.17 11.97 14.45; H115 6.93 12.96 13.61; H116 5.54 11.27 14.99"}, "run_times": ["relaxations with the learned potential PET-MAD and D3(BJ) (113 atoms): 44 s on 8 vCPUs (AMD EPYC).", "r²SCAN+rVV10 relaxation, with the learned potential PET-MAD choosing the steps, 9 runs (113 to 116 atoms): 37 to 91 s each on 16 vCPUs (AMD EPYC, AMD EPYC 9755, Intel Xeon, Intel Xeon 6975P-C).", "r²SCAN+rVV10 single point, with a search for lower electronic states, 12 runs (113 to 116 atoms): 39 to 253 s each on 16 vCPUs (AMD EPYC, AMD EPYC 9755, Intel Xeon, Intel Xeon 6975P-C).", "search for the step's paths with the learned potential PET-MAD and D3(BJ) (116 atoms): 1,855 s on 16 vCPUs (Intel Xeon).", "starts for a second search with the learned potential PET-MAD and D3(BJ) (116 atoms): 350 s on 8 vCPUs (Intel Xeon).", "searches for saddles and their ends with a learned potential, and not DFT (116 atoms): 50 s on one shared H100.", "single points on a second search's paths with the learned potential PET-MAD and D3(BJ) (116 atoms): 149 s on 4 vCPUs (Intel Xeon).", "r²SCAN+rVV10 relaxation of a molecule in the DFT code, with the learned potential PET-MAD choosing the steps (3 atoms): 12 s on 8 vCPUs (AMD EPYC).", "r²SCAN+rVV10 single point of a molecule in the DFT code, with a search for lower electronic states (3 atoms): 12 s on 8 vCPUs (AMD EPYC).", "r²SCAN+rVV10 search for saddles and their ends in the DFT code, with the learned potential PET-MAD choosing the steps (116 atoms): 1,038 s on 16 vCPUs (Intel Xeon).", "rev-vdW-DF2 single point, with a search for lower electronic states, 2 runs (113 to 116 atoms): 40 to 89 s each on 16 vCPUs (AMD EPYC, AMD EPYC 9755).", "RPBE single point, with a search for lower electronic states, 2 runs (113 to 116 atoms): 32 to 35 s each on 16 vCPUs (Intel Xeon 6975P-C).", "HSE06-D3(BJ) single point, with a search for lower electronic states (116 atoms): 13 s on one H100.", "ωB97M-V single point, with a search for lower electronic states (116 atoms): 25 s on one H100.", "rev-vdW-DF2 single point of a molecule in the DFT code, with a search for lower electronic states (3 atoms): 13 s on 8 vCPUs (AMD EPYC).", "RPBE single point of a molecule in the DFT code, with a search for lower electronic states (3 atoms): 6 s on 8 vCPUs (AMD EPYC).", "HSE06-D3(BJ) single point of a molecule in the DFT code, with a search for lower electronic states (3 atoms): 12 s on 8 vCPUs (AMD EPYC).", "ωB97M-V single point of a molecule in the DFT code, with a search for lower electronic states (3 atoms): 32 s on 8 vCPUs (AMD EPYC).", "HSE06-D3(BJ) single point, with a search for lower electronic states (113 atoms): 176 s on 16 vCPUs (AMD EPYC).", "ωB97M-V single point, with a search for lower electronic states (113 atoms): 559 s on 16 vCPUs (AMD EPYC).", "rev-vdW-DF2 single points on 3 structures in the DFT code, with a search for lower electronic states (116 atoms): 182 s on 16 vCPUs (Intel Xeon 6975P-C).", "RPBE single points on 3 structures in the DFT code, with a search for lower electronic states (116 atoms): 149 s on 16 vCPUs (AMD EPYC 9755).", "HSE06-D3(BJ) single points on 3 structures in the DFT code, with a search for lower electronic states (116 atoms): 45 s on one H100.", "ωB97M-V single points on 3 structures in the DFT code, with a search for lower electronic states (116 atoms): 95 s on one H100.", "r²SCAN+rVV10 force constants by finite differences in the DFT code, 4 runs (113 to 116 atoms): 745 to 2,240 s each on 16 vCPUs (AMD EPYC 9755, Intel Xeon).", "r²SCAN+rVV10 force constants by finite differences in the DFT code (3 atoms): 34 s on 8 vCPUs (AMD EPYC).", "single points of a molecule or a capped cluster in HSE06-D3(BJ), ωB97M-V, r²SCAN+rVV10, in a triple-zeta basis, in the DFT code, 6 runs (3 to 16 atoms): 4 to 205 s each on 8 vCPUs (AMD EPYC, AMD EPYC 9755, Intel Xeon).", "CCSD(T) of a molecule or a capped cluster in a triple-zeta basis, with MP2 in a quadruple-zeta one, in the DFT code, 5 runs (13 to 16 atoms): 42 to 77 s each on 16 vCPUs (AMD EPYC, AMD EPYC 9755, Intel Xeon 6975P-C).", "CCSD(T) of a molecule or a capped cluster in a triple-zeta basis, with MP2 in a quadruple-zeta one, in the DFT code (3 atoms): 4 s on 8 vCPUs (AMD EPYC)."]}